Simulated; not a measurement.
{"title": "Co-reactant's ligand exchange, on α-cristobalite SiO₂(101) with 4.9 single silanols per nm²: first WF₆ binds at O–H and loses F as HF; and in this step N₂H₄ replaces the grafted group's F with NHNH₂, releasing HF", "sort": "co-reactant's ligand exchange", "process": "Steps of this sort occur in a co-reactant's half-cycle of atomic layer deposition. These molecules and this surface are one of many combinations that were calculated for comparison, and need not be a working process.", "equation": "O–WF₅* + N₂H₄ → O–WF₄(NHNH₂)* + HF", "notation": "A star marks what is bound to the surface. The atoms before a grafted atom count the surface's hydrogens that its ligands have taken, and it may be bonded to more.", "surface": "α-cristobalite SiO₂(101) with 4.9 single silanols per nm², carrying the product of O–H* + WF₆ → O–WF₅* + HF. Its W atom is bonded to one O of the face's own", "molecules": ["WF₆, tungsten hexafluoride", "N₂H₄, hydrazine", "HF, hydrogen fluoride"], "series": [{"series": "on several surfaces: first WF₆ binds at X–H and loses F as HF; and in this step N₂H₄ replaces the grafted group's F with NHNH₂, releasing HF", "what_changes": "the surface", "here": "α-cristobalite SiO₂(101) with 4.9 single silanols per nm²"}, {"series": "on α-cristobalite SiO₂(101) with 4.9 single silanols per nm²: first MF₆ binds at O–H and loses F as HF; and in this step N₂H₄ replaces the grafted group's F with NHNH₂, releasing HF", "what_changes": "the central atom M", "here": "W"}, {"series": "on α-cristobalite SiO₂(101) with 4.9 single silanols per nm²: first WF₆ binds at O–H and loses F as HF; and in this step HY replaces the grafted group's F with Y, releasing HF", "what_changes": "the molecule HY", "here": "N₂H₄"}], "method": {"slab": "The slab was cut from the bulk crystal, with two sheets of tetrahedra. Its lowest layers are held at the bulk's places, and their cut bonds are capped with H. Its top was annealed with the learned potential PET-MAD-S 1.6, and r²SCAN+rVV10 then chose among several forms. The cell has r²SCAN+rVV10's own lattice constants. For this record DFT relaxed all but the 40 held atoms of the slab's 117 (WSi₃₂H₁₅O₆₄F₅), in a periodic cell of 12.86 by 12.86 Å at 99° (1.63 nm²) that is 25 Å high.", "dft": "Plane-wave PAW DFT in our DFT code, with a cutoff of 570 eV (around which the plane waves fade out), the Γ point alone, Gaussian smearing of 0.01 eV and a dipole correction. Each gas is one molecule in a box, at the same cutoff. Structures were converged on r²SCAN+rVV10's own forces, to 0.03 eV/Å unless a doubt says otherwise, by our optimiser, in which a learned potential only chooses the next point. Each energy is then a single point with a search for lower electronic states, magnetic ones included. The values in HSE06-D3(BJ), rev-vdW-DF2, RPBE and ωB97M-V are such single points on r²SCAN+rVV10's structures, and not those methods' own minima or saddles. RPBE has no dispersion term, so can put a state that dispersion binds, as it does a large adsorbed molecule, far too high.", "search": "Paths were searched with the potential PET-MAD (PET-MAD-S 1.6, learned from r²SCAN without spin), with D3(BJ) added. From 8 choices of reacting atoms it relaxed 276 poses with the bonds half made, tried to climb from 34 of them to saddles, and drove the bonds from 20 other starts, and found 44 paths, repeats included. The choices were of these sorts: at the grafted W, with the molecule's hydrogen going straight to the F; at the grafted W, with the molecule's proton passed on by an OH bonded to one Si. A second learned potential made 185 further searches for saddles and relaxed 200 poses of the adsorbed gas. 9 of the lowest paths were then tried in DFT. The record gives one that runs downhill from the gas if there is one, and otherwise the lowest, preferring those without side reactions. Each saddle has a negative curvature in DFT, and was followed down on both sides. A lower path, or another reaction altogether, may exist. Any barrier between the gas and the path's start wasn't searched for in DFT.", "zero_point_terms": "They are harmonic, from the vibrations of 16 atoms at and around the reacting bonds, with all the others held. Each is for r²SCAN+rVV10's own states, and needn't suit a method whose value is between others.", "warnings": "The optimiser's points go through the program's interface for dynamics, which can warn of a trajectory's energy whenever the search jumps to an unrelated structure. A real change of electronic state at a given structure shows against its single point, and is then listed as a doubt."}, "known_errors": ["This sort of step missed our check against measurements. Against 4 measured apparent activation energies, of silanes with silica's OH and of water with Al–CH₃, with zero-point terms added, r²SCAN+rVV10 was off by 0.27 eV on average (31% of their mean size), and too low in 2. On the same structures the error was 0.26 eV (30%) in HSE06-D3(BJ), 0.28 eV (33%) in rev-vdW-DF2, 0.48 eV (56%) in RPBE. Of 5 differences over 0.3 eV between those cases, r²SCAN+rVV10 had the right sign in 3, and was off by 0.45 eV (55%) on average. One reference was measured in supercritical CO₂, and one is our slope through two measured rates. No barrier of a metal precursor, or on a nitride, was checked. As a rough test of energies, one molecule's ligand exchanges in r²SCAN+rVV10 released this share of a whole cycle's measured heat, which includes the film's condensation: 72% for Al₂O₃.", "In 97 random steps of this kind, searched with one potential, a second search with twice the tries found a path more than 0.1 eV lower, or one with no barrier, in 16, where barriers averaged 0.9 eV. Three slower ones hadn't ended, and neither search can find a mechanism that wasn't among its routes.", "On our structures, mostly of non-metals, VASP's single points repeated 133 of r²SCAN+rVV10's barriers to 0.008 eV on average (1% of their mean size), and 159 reaction energies to 0.012 eV (1%). A finer k-mesh moved such values by under 0.01 eV on average (under 1%), and by 0.17 eV at most.", "Energies are electronic ones, extrapolated to no smearing, with no zero-point, thermal or entropy terms and no spin–orbit coupling. They hold for this slab and coverage, and the slab's size wasn't varied for this case."], "doubts": ["Some of these results are doubtful; see the notes after them."], "reacting_bonds": {"site_and_mechanism": "at the grafted W, with the molecule's proton passed on by an OH bonded to one Si", "bonds_to_form": ["W112–N118", "H120–O98", "H102–F115"], "bonds_to_break": ["N118–H120", "O98–H102"], "bonds_free_to_break_or_stay": ["W112–F115"]}, "outcome": "One saddle was found on the path. The path's largest rise is from the adsorbed complex to the products apart.", "values": [{"quantity": "barrier", "definition": "The energy of the saddle less that of the adsorbed complex. The path itself starts 0.69 eV above the latter, and no barrier between those two was calculated.", "eV": {"r²SCAN+rVV10": 1.24, "HSE06-D3(BJ)": 1.4, "rev-vdW-DF2": 1.35, "RPBE": 2.09, "ωB97M-V": 1.38}, "agreement": "The slab's 4 methods with dispersion span 0.16 eV, or 13% of r²SCAN+rVV10's value.", "zero_point_term_to_add_eV": {"r²SCAN+rVV10": -0.15}}, {"quantity": "saddle's energy from the gas", "definition": "The energy of the saddle less that of the reactants apart. It's negative where the saddle lies below the gas's level.", "eV": {"r²SCAN+rVV10": 0.12, "HSE06-D3(BJ)": 0.46, "rev-vdW-DF2": 0.42, "RPBE": 1.92, "ωB97M-V": 0.4}, "agreement": "The slab's 4 methods with dispersion agree on the sign, and span 0.34 eV, or 283% of r²SCAN+rVV10's value. RPBE, without dispersion, has the same sign as r²SCAN+rVV10.", "zero_point_term_to_add_eV": {"r²SCAN+rVV10": 0.0}}, {"quantity": "reverse barrier", "definition": "The energy of the saddle less that of the path's end.", "eV": {"r²SCAN+rVV10": 0.28, "HSE06-D3(BJ)": 0.43, "rev-vdW-DF2": 0.32, "RPBE": 0.64, "ωB97M-V": 0.44}, "agreement": "The slab's 4 methods with dispersion span 0.16 eV, or 57% of r²SCAN+rVV10's value.", "zero_point_term_to_add_eV": {"r²SCAN+rVV10": -0.09}}, {"quantity": "largest rise", "definition": "Each method's own largest rise from one state to a later one, between the reactants and the products, among the states that it calculated. In r²SCAN+rVV10 it's from the adsorbed complex to the products apart.", "eV": {"r²SCAN+rVV10": 1.45, "HSE06-D3(BJ)": 1.4, "rev-vdW-DF2": 1.39, "RPBE": 2.09, "ωB97M-V": 1.38}, "agreement": "The slab's 4 methods with dispersion span 0.07 eV, or 5% of r²SCAN+rVV10's value.", "zero_point_term_to_add_eV": {"r²SCAN+rVV10": -0.16}}, {"quantity": "adsorption energy", "definition": "The energy of the adsorbed complex less that of the reactants apart. It's negative where the gas binds, before it reacts. Only places near the reacting sites were searched.", "eV": {"r²SCAN+rVV10": -1.12, "HSE06-D3(BJ)": -0.94, "rev-vdW-DF2": -0.93, "RPBE": -0.17, "ωB97M-V": -0.99}, "agreement": "The slab's 4 methods with dispersion agree on the sign, and span 0.19 eV, or 17% of r²SCAN+rVV10's value. RPBE, without dispersion, has the same sign as r²SCAN+rVV10.", "zero_point_term_to_add_eV": {"r²SCAN+rVV10": 0.15}}, {"quantity": "reaction energy", "definition": "The energy of the products apart less that of the reactants apart. It's negative where the step releases energy. The surface after was relaxed from this path's end, and may not be in its lowest form.", "eV": {"r²SCAN+rVV10": 0.33, "HSE06-D3(BJ)": 0.37, "rev-vdW-DF2": 0.47, "RPBE": 1.21, "ωB97M-V": 0.31}, "agreement": "The slab's 4 methods with dispersion agree on the sign, and span 0.16 eV, or 48% of r²SCAN+rVV10's value. RPBE, without dispersion, has the same sign as r²SCAN+rVV10.", "zero_point_term_to_add_eV": {"r²SCAN+rVV10": -0.01}}, {"quantity": "reaction energy to the lowest product found", "definition": "The same equation's energy, to the lowest product of a separate search over sites and conformers, which a learned potential proposed and DFT relaxed. No path to that product was calculated. This case's series take this value. Its route or site, before it relaxed: at the grafted W, with the molecule's proton passed on by an OH bonded to one Si. In it O97 is bonded to H120 and Si73; W112 is bonded to F113, O105, F114, F115, F117, N118 and N119; N118 is bonded to H121, N119 and W112; H120 is bonded to O97.", "eV": {"r²SCAN+rVV10": -0.28, "HSE06-D3(BJ)": -0.33, "rev-vdW-DF2": -0.25, "RPBE": 0.28, "ωB97M-V": -0.31}, "agreement": "The slab's 4 methods with dispersion agree on the sign, and span 0.08 eV, or 29% of r²SCAN+rVV10's value. RPBE, without dispersion, has the opposite sign to r²SCAN+rVV10."}, {"quantity": "reaction energy before anything leaves", "definition": "The energy of the path's end less that of the reactants apart.", "eV": {"r²SCAN+rVV10": -0.16, "HSE06-D3(BJ)": 0.03, "rev-vdW-DF2": 0.1, "RPBE": 1.28, "ωB97M-V": -0.04}, "agreement": "The slab's 4 methods with dispersion disagree on the sign, and span 0.26 eV, or 162% of r²SCAN+rVV10's value. RPBE, without dispersion, has the opposite sign to r²SCAN+rVV10.", "zero_point_term_to_add_eV": {"r²SCAN+rVV10": 0.08}}, {"quantity": "desorption energy of what leaves", "definition": "The energy of the products apart less that of the path's end. It includes the surface's relaxation afterwards, and no barrier to it was searched for.", "eV": {"r²SCAN+rVV10": 0.48, "HSE06-D3(BJ)": 0.34, "rev-vdW-DF2": 0.37, "RPBE": -0.07, "ωB97M-V": 0.35}, "agreement": "The slab's 4 methods with dispersion agree on the sign, and span 0.14 eV, or 29% of r²SCAN+rVV10's value. RPBE, without dispersion, has the opposite sign to r²SCAN+rVV10.", "zero_point_term_to_add_eV": {"r²SCAN+rVV10": -0.09}}], "rate_constants": {"about": "log₁₀ of rates in s⁻¹ over one saddle at one site, by harmonic transition-state theory. Each takes its method's energies, and r²SCAN+rVV10's quantum vibrations of the atoms that the zero-point terms cover, with those under 50 cm⁻¹ raised to that. The spread is that of the methods with dispersion. It isn't the whole error, since tunnelling, other paths, anharmonic motion and the other atoms' entropy are left out. None is given where a barrier is too low for the theory, or from a molecule that the method binds by under 3kT. They haven't been checked against measurements, and aren't rates of growth or etching.", "tables": [{"of": "From the gas over the saddle. It's for a free site and an ideal gas at 1 Torr, and holds while adsorbed molecules mostly desorb again. None is given where they would mostly fill the site. The products lie above this saddle, so the whole step can be far slower.", "rates": [{"celsius": 100, "log10_per_second": {"r²SCAN+rVV10": null, "HSE06-D3(BJ)": -7.3, "rev-vdW-DF2": -6.8, "RPBE": -27.0, "ωB97M-V": -6.5}}, {"celsius": 200, "log10_per_second": {"r²SCAN+rVV10": -2.6, "HSE06-D3(BJ)": -6.2, "rev-vdW-DF2": -5.8, "RPBE": -21.8, "ωB97M-V": -5.6}, "spread_in_decades": 3.6}, {"celsius": 300, "log10_per_second": {"r²SCAN+rVV10": -2.6, "HSE06-D3(BJ)": -5.5, "rev-vdW-DF2": -5.2, "RPBE": -18.4, "ωB97M-V": -5.0}, "spread_in_decades": 2.9}, {"celsius": 400, "log10_per_second": {"r²SCAN+rVV10": -2.5, "HSE06-D3(BJ)": -5.0, "rev-vdW-DF2": -4.7, "RPBE": -15.9, "ωB97M-V": -4.5}, "spread_in_decades": 2.5}]}, {"of": "From the adsorbed complex over the saddle. The molecule can desorb instead, so this doesn't rank gases by how readily they react. The products lie above this saddle, so the whole step can be far slower.", "rates": [{"celsius": 100, "log10_per_second": {"r²SCAN+rVV10": -3.7, "HSE06-D3(BJ)": -5.8, "rev-vdW-DF2": -5.1, "RPBE": null, "ωB97M-V": -5.6}, "spread_in_decades": 2.1}, {"celsius": 200, "log10_per_second": {"r²SCAN+rVV10": -0.7, "HSE06-D3(BJ)": -2.3, "rev-vdW-DF2": -1.8, "RPBE": null, "ωB97M-V": -2.2}, "spread_in_decades": 1.6}, {"celsius": 300, "log10_per_second": {"r²SCAN+rVV10": 1.3, "HSE06-D3(BJ)": -0.1, "rev-vdW-DF2": 0.3, "RPBE": null, "ωB97M-V": 0.0}, "spread_in_decades": 1.4}, {"celsius": 400, "log10_per_second": {"r²SCAN+rVV10": 2.6, "HSE06-D3(BJ)": 1.5, "rev-vdW-DF2": 1.8, "RPBE": null, "ωB97M-V": 1.6}, "spread_in_decades": 1.1}]}, {"of": "Backwards from the path's end over the saddle. The molecule can desorb instead, so this doesn't rank gases by how readily they react.", "rates": [{"celsius": 100, "log10_per_second": {"r²SCAN+rVV10": 9.2, "HSE06-D3(BJ)": 7.2, "rev-vdW-DF2": 8.6, "RPBE": null, "ωB97M-V": 7.1}, "spread_in_decades": 2.1}, {"celsius": 200, "log10_per_second": {"r²SCAN+rVV10": 9.7, "HSE06-D3(BJ)": 8.1, "rev-vdW-DF2": 9.2, "RPBE": null, "ωB97M-V": 8.0}, "spread_in_decades": 1.7}, {"celsius": 300, "log10_per_second": {"r²SCAN+rVV10": 10.0, "HSE06-D3(BJ)": 8.7, "rev-vdW-DF2": 9.6, "RPBE": null, "ωB97M-V": 8.6}, "spread_in_decades": 1.4}, {"celsius": 400, "log10_per_second": {"r²SCAN+rVV10": 10.2, "HSE06-D3(BJ)": 9.1, "rev-vdW-DF2": 9.9, "RPBE": null, "ωB97M-V": 9.0}, "spread_in_decades": 1.2}]}]}, "states": {"about": "All of these are r²SCAN+rVV10's, unless a key names another method. An atom's number is its place in the cell, and a bonded neighbour is any atom within about 1.3 times the sum of the covalent radii, which at a saddle can be a mere contact. Energies count from the surface before the step, with any arriving gas far away. An imaginary wavenumber is from DFT's curvature along a direction that the optimiser's model gave, so its size is a lower limit. Stiff vibrations are the harmonic ones above 1300 cm⁻¹, of the atoms around the reacting bonds alone. A slab's gap and edges are those of the whole thin slab at its k-points, surface states and underside included, so they aren't the material's own. Where a molecule has no bound empty level, its LUMO is a state of its box. The dipole is the whole cell's, and is positive where its positive end is on top.", "in_order": [{"state": "the surface before the step", "is": "a minimum", "lengths_Å": {"H102–F115": 2.92, "O98–H102": 0.96, "W112–F115": 1.87}, "stiff_vibrations_per_cm": [3820], "bonded_neighbours_Å": {"O98": "H102 0.96, Si74 1.62", "H102": "O98 0.96", "W112": "O105 1.83, F116 1.84, F114 1.84, F113 1.85, F117 1.86, F115 1.87", "F115": "W112 1.87"}, "bader_charges_e": {"O98": -1.46, "H102": 0.63, "W112": 3.46, "F115": -0.63}, "gap_eV": {"r²SCAN+rVV10": 3.39, "HSE06-D3(BJ)": 4.57}, "band_edges_from_the_vacuum_eV": {"r²SCAN+rVV10": {"highest_filled": -8.51, "lowest_empty": -5.12}, "HSE06-D3(BJ)": {"highest_filled": -9.4, "lowest_empty": -4.84}}, "dipole_e_Å": -0.3}, {"state": "the arriving gas", "is": "a molecule of N₂H₄", "lengths_Å": {"N118–H120": 1.02}, "stiff_vibrations_per_cm": [1304, 1337, 1673, 1687, 3440, 3453, 3546, 3553], "bonded_neighbours_Å": {"N118": "H121 1.01, H120 1.02, N119 1.43", "H120": "N118 1.02"}, "bader_charges_e": {"N118": -0.69, "H120": 0.33}, "homo_lumo_gap_eV": {"r²SCAN+rVV10": 5.77, "HSE06-D3(BJ)": 6.32}}, {"state": "the adsorbed complex", "is": "a minimum off the path, the lowest that was found with the gas whole, which may lie at another site", "energy_eV": -1.12, "lengths_Å": {"N118–H120": 1.02, "N118–W112": 2.29, "N118–F117": 2.31}, "bonded_neighbours_Å": {"W112": "O105 1.84, F113 1.86, F114 1.86, F116 1.89, F115 1.91, F117 1.96, N118 2.29", "F117": "W112 1.96", "N118": "H121 1.02, H120 1.02, N119 1.43, W112 2.29", "H120": "N118 1.02"}, "bader_charges_e": {"W112": 3.36, "F117": -0.68, "N118": -0.74, "H120": 0.47, "sum over the atoms from the gas": 0.29}, "gap_eV": {"r²SCAN+rVV10": 2.78, "HSE06-D3(BJ)": 3.83}, "dipole_e_Å": -0.09}, {"state": "the path's start", "is": "a minimum", "energy_eV": -0.43, "lengths_Å": {"W112–N118": 2.23, "H120–O98": 2.01, "H102–F115": 1.77, "N118–H120": 1.02, "O98–H102": 0.97, "W112–F115": 1.95}, "other_bonds_since_the_reactants": "W112–N119 formed"}, {"state": "the saddle", "is": "a saddle", "energy_eV": 0.12, "lengths_Å": {"W112–N118": 2.11, "H120–O98": 1.13, "H102–F115": 1.25, "N118–H120": 1.4, "O98–H102": 1.1, "W112–F115": 2.27}, "angles_deg": {"H120–N118–W112": 108, "F115–W112–N118": 74, "N118–H120–O98": 157, "H102–O98–H120": 88, "O98–H102–F115": 162, "W112–F115–H102": 108}, "imaginary_wavenumber_per_cm": 566, "bonded_neighbours_Å": {"O98": "H102 1.10, H120 1.13, Si74 1.67", "H102": "O98 1.10, F115 1.25", "W112": "O105 1.86, F114 1.87, F113 1.89, F117 1.91, F116 1.93, F115 2.27, N118 2.11, N119 2.18", "F115": "H102 1.25, W112 2.27", "N118": "H121 1.02, N119 1.41, W112 2.11", "H120": "O98 1.13"}, "bader_charges_e": {"O98": -1.44, "H102": 0.68, "W112": 3.24, "F115": -0.74, "N118": -0.78, "H120": 0.62}, "gap_eV": {"r²SCAN+rVV10": 3.74, "HSE06-D3(BJ)": 4.85}, "dipole_e_Å": 0.1, "other_bonds_since_the_reactants": "W112–N119 formed"}, {"state": "the path's end", "is": "a minimum", "energy_eV": -0.16, "lengths_Å": {"W112–N118": 2.05, "H120–O98": 0.97, "H102–F115": 0.99, "N118–H120": 2.13, "O98–H102": 1.44, "W112–F115": 3.18}, "stiff_vibrations_per_cm": [1383, 1632, 2797, 3413, 3485, 3559, 3584], "bonded_neighbours_Å": {"O98": "H120 0.97, Si74 1.66", "H102": "F115 0.99", "W112": "O105 1.85, F114 1.87, F113 1.87, F117 1.90, F116 1.92, N118 2.05, N119 2.14", "F115": "H102 0.99", "N118": "H121 1.02, N119 1.42, W112 2.05", "H120": "O98 0.97"}, "bader_charges_e": {"O98": -1.44, "H102": 0.73, "W112": 3.21, "F115": -0.78, "N118": -0.72, "H120": 0.64}, "gap_eV": {"r²SCAN+rVV10": 3.51, "HSE06-D3(BJ)": 4.62}, "dipole_e_Å": 0.24, "other_bonds_since_the_reactants": "W112–N119 formed"}, {"state": "the surface after the step", "is": "a minimum", "lengths_Å": {"W112–N118": 2.06, "H120–O98": 0.97, "N118–H120": 1.99}, "stiff_vibrations_per_cm": [1396, 1632, 3414, 3486, 3563, 3618], "bonded_neighbours_Å": {"O98": "H120 0.97, Si74 1.62", "W112": "O105 1.86, F113 1.86, F117 1.87, F114 1.90, F116 1.91, N118 2.06, N119 2.14", "N118": "H121 1.02, N119 1.41, W112 2.06", "H120": "O98 0.97"}, "bader_charges_e": {"O98": -1.48, "W112": 3.22, "N118": -0.71, "H120": 0.63}, "gap_eV": {"r²SCAN+rVV10": 3.37, "HSE06-D3(BJ)": 4.48}, "band_edges_from_the_vacuum_eV": {"r²SCAN+rVV10": {"highest_filled": -7.3, "lowest_empty": -3.93}, "HSE06-D3(BJ)": {"highest_filled": -8.09, "lowest_empty": -3.61}}, "dipole_e_Å": 0.41, "other_bonds_since_the_reactants": "W112–N119 formed"}, {"state": "the leaving gas", "is": "a molecule of HF", "lengths_Å": {"H102–F115": 0.92}, "stiff_vibrations_per_cm": [4092], "bonded_neighbours_Å": {"H102": "F115 0.92", "F115": "H102 0.92"}, "bader_charges_e": {"H102": 0.72, "F115": -0.72}, "homo_lumo_gap_eV": {"r²SCAN+rVV10": 9.74, "HSE06-D3(BJ)": 10.74}}]}, "structures": {"about": "Positions in Å of the reacting groups and the atoms that hold them, with the vacuum along +z. The slab is periodic in its plane, so two bonded atoms may be printed a cell apart. The minima and saddles are r²SCAN+rVV10's.", "the path's start": "Si74 1.14 10.54 12.34; O98 0.92 11.05 13.87; H102 1.54 11.68 14.28; O105 5.14 12.01 14.43; W112 4.15 11.05 15.74; F113 3.68 10.73 17.59; F114 4.89 12.46 16.71; F115 2.72 12.34 15.42; F116 5.77 10.12 15.98; F117 3.66 10.29 14.02; N118 2.33 9.76 15.89; N119 3.49 8.96 15.97; H120 1.78 9.65 15.04; H121 1.81 9.79 16.76; H122 3.62 8.52 16.88; H123 3.70 8.37 15.15", "the saddle": "Si74 1.23 10.44 12.34; O98 0.98 10.94 13.92; H102 1.63 11.78 14.18; O105 5.13 12.22 14.49; W112 4.11 11.04 15.51; F113 4.67 10.44 17.22; F114 3.79 12.46 16.68; F115 2.56 12.47 14.68; F116 5.65 9.93 15.12; F117 3.58 10.41 13.79; N118 2.24 10.15 15.90; N119 3.17 9.10 15.79; H120 1.41 10.37 14.80; H121 1.89 10.25 16.85; H122 3.40 8.61 16.65; H123 3.08 8.51 14.97", "the path's end": "Si74 1.24 10.45 12.38; O98 1.02 10.83 13.98; H102 1.62 12.05 14.45; O105 5.18 12.13 14.46; W112 4.54 10.83 15.62; F113 5.46 10.48 17.21; F114 3.99 12.29 16.65; F115 2.17 12.79 14.81; F116 6.03 9.80 14.99; F117 3.69 10.26 14.02; N118 2.78 10.03 16.28; N119 3.68 8.94 16.12; H120 1.43 10.25 14.65; H121 2.63 10.22 17.27; H122 4.00 8.48 16.96; H123 3.48 8.32 15.34"}, "notes_on_the_results": {"doubts": ["The path's start lies 0.69 eV above the adsorbed complex. No path up to it was converged, so a higher saddle may lie there. Or a much easier way may start from that complex.", "Another proposed path, which might be lower, came to nothing in DFT. The path has a hump, at which no saddle was found.", "This path's product lies 0.6 eV above the lowest that was found in r²SCAN+rVV10, so the rise to it is this path's alone, and the step's may be far lower."]}, "run_times": ["search for the lowest product with the learned potential PET-MAD and D3(BJ), 2 runs (119 to 123 atoms): 381 to 678 s each on 16 vCPUs (AMD EPYC, Intel Xeon).", "first guesses at the step's saddles with the learned potential PET-MAD and D3(BJ), 2 runs (119 to 123 atoms): 265 to 792 s each on 16 vCPUs (AMD EPYC, Intel Xeon).", "relaxations with a learned potential, and not DFT, 3 runs (117 to 123 atoms): 52 to 53 s each on one shared H100.", "checks of the proposed structures with the learned potential PET-MAD and D3(BJ), 3 runs (119 to 123 atoms): 38 to 2,852 s each on 8 vCPUs (AMD EPYC, Intel Xeon).", "r²SCAN+rVV10 relaxation in our DFT code, with the learned potential PET-MAD choosing the steps, 15 runs (112 to 123 atoms): 35 to 518 s each on 16 vCPUs (AMD EPYC, Intel Xeon).", "r²SCAN+rVV10 single point in our DFT code, with a search for lower electronic states, 18 runs (112 to 123 atoms): 46 to 441 s each on 16 vCPUs (AMD EPYC, Intel Xeon, Intel Xeon 6975P-C).", "r²SCAN+rVV10 relaxation of a molecule in our DFT code, with the learned potential PET-MAD choosing the steps, 3 runs (2 to 7 atoms): 19 to 45 s each on 8 vCPUs (AMD EPYC, Intel Xeon).", "r²SCAN+rVV10 single point of a molecule in our DFT code, with a search for lower electronic states, 3 runs (2 to 7 atoms): 23 to 31 s each on 8 vCPUs (AMD EPYC).", "search for the step's paths with the learned potential PET-MAD and D3(BJ) (123 atoms): 10,229 s on 16 vCPUs (AMD EPYC).", "searches for saddles and their ends with a learned potential, and not DFT, 3 runs (123 atoms): 48 to 419 s each on one shared H100.", "turning groups about their bonds, with no energies: 3 s on 4 vCPUs (AMD EPYC).", "r²SCAN+rVV10 search for saddles and their ends in our DFT code, with the learned potential PET-MAD choosing the steps (123 atoms): 7,459 s on 16 vCPUs (AMD EPYC).", "rev-vdW-DF2 single point in our DFT code, with a search for lower electronic states, 2 runs (117 to 121 atoms): 54 to 57 s each on 16 vCPUs (AMD EPYC, Intel Xeon 6975P-C).", "RPBE single point in our DFT code, with a search for lower electronic states, 2 runs (117 to 121 atoms): 30 to 41 s each on 16 vCPUs (AMD EPYC).", "HSE06-D3(BJ) single point in our DFT code, with a search for lower electronic states (121 atoms): 17 s on one H100.", "ωB97M-V single point in our DFT code, with a search for lower electronic states (121 atoms): 31 s on one H100.", "rev-vdW-DF2 single point of a molecule in our DFT code, with a search for lower electronic states, 2 runs (2 to 6 atoms): 22 to 30 s each on 8 vCPUs (AMD EPYC, Intel Xeon).", "RPBE single point of a molecule in our DFT code, with a search for lower electronic states, 2 runs (2 to 6 atoms): 11 to 12 s each on 8 vCPUs (AMD EPYC, AMD EPYC 9755).", "HSE06-D3(BJ) single point of a molecule in our DFT code, with a search for lower electronic states, 2 runs (2 to 6 atoms): 14 to 23 s each on 8 vCPUs (AMD EPYC, AMD EPYC 9755).", "ωB97M-V single point of a molecule in our DFT code, with a search for lower electronic states, 2 runs (2 to 6 atoms): 74 to 92 s each on 8 vCPUs (AMD EPYC, Intel Xeon).", "HSE06-D3(BJ) single point in our DFT code, with a search for lower electronic states (117 atoms): 12 s on one H200.", "ωB97M-V single point in our DFT code, with a search for lower electronic states (117 atoms): 25 s on one H200.", "rev-vdW-DF2 single points on 4 structures in our DFT code, with a search for lower electronic states (123 atoms): 152 s on 16 vCPUs (AMD EPYC).", "RPBE single points on 4 structures in our DFT code, with a search for lower electronic states (123 atoms): 150 s on 16 vCPUs (AMD EPYC).", "HSE06-D3(BJ) single points on 4 structures in our DFT code, with a search for lower electronic states (123 atoms): 57 s on one H100.", "ωB97M-V single points on 4 structures in our DFT code, with a search for lower electronic states (123 atoms): 111 s on one H100.", "r²SCAN+rVV10 force constants by finite differences in our DFT code, 5 runs (117 to 123 atoms): 1,282 to 1,821 s each on 16 vCPUs (AMD EPYC 9755, Intel Xeon).", "r²SCAN+rVV10 force constants by finite differences in our DFT code, 2 runs (2 to 6 atoms): 69 to 117 s each on 8 vCPUs (AMD EPYC, Intel Xeon)."]}